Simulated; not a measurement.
{"formula": "SrCaMnSe3", "space_group": "Cmcm", "property": "dielectric response", "method": {"name": "r²SCAN+rVV10 finite displacements for the vibrations and the Born charges, by forces and Berry phases, and HSE06 perturbation theory for the electronic permittivity, at 0 K, in its magnetic order and averaged over that order's domains", "program": "dft", "known_error": "In our tests of this method on magnetic insulators in which HSE06 gave a value, most of them with a U, the electronic permittivity was typically 5% from the measured one (12 crystals, whose mean errors reached 10%), and the static one typically 7% (15, many measured at room temperature, whose mean errors reached 21%)."}, "notes": ["The indices and the reflectance, at normal incidence, hold well below the gap and above the vibrations, and the polarisability is by Clausius and Mossotti's relation. A single permittivity is a mean over directions, and the single index and the reflectance follow from the mean electronic permittivity. The principal indices are listed lowest first, and the birefringence is their spread.", "Tensors have x along a and y in the plane of a and b, and a Born tensor is that of the atom at its site's listed position, with a row for each direction of the field. An element's sites are numbered in the structure's order.", "The listed frequencies are harmonic, at Γ and transverse, with each degenerate set given once. Stability away from Γ wasn't calculated.", "The remaining notes are on the crystal's structure and ground state.", "Without a U, the gap in r²SCAN+rVV10 of a compound with moments on an open d shell can be several times too narrow.", "r²SCAN+rVV10 can choose the wrong magnetic order, or give one to a crystal that really has none."], "caution": "Some of these results are doubtful; see the notes after them.", "structure": {"cell": {"a": 4.171, "b": 13.65, "c": 11.002}, "sites": [["Sr", "4c", 0, 0.2458, 0.25], ["Ca", "4a", 0, 0, 0], ["Mn", "4c", 0, 0.5268, 0.25], ["Se", "4c", 0, 0.9198, 0.25], ["Se", "8f", 0, 0.3598, 0.5739]], "relaxed_in": "r²SCAN+rVV10", "starting_structure": "a calculated one from the Open Quantum Materials Database"}, "values": {"static_permittivity": 11.2, "electronic_permittivity": 5.26, "ionic_permittivity": 5.91, "refractive_index": 2.29, "principal_refractive_indices": [2.248, 2.307, 2.324], "birefringence": 0.076, "reflectance_below_the_gap": 0.154, "electronic_polarisability_Å3_per_formula_unit": 21.9, "static_permittivity_tensor": [[10.6, 0, 0], [0, 9.64, 0], [0, 0, 13.3]], "electronic_permittivity_tensor": [[5.4, 0, 0], [0, 5.05, 0], [0, 0, 5.32]], "born_charges_e": [{"site": "Sr", "mean": 2.67, "tensor": [[2.69, 0, 0], [0, 3.02, 0], [0, 0, 2.29]]}, {"site": "Ca", "mean": 2.13, "tensor": [[2.36, 0, 0], [0, 1.58, 0.35], [0, 0.52, 2.46]]}, {"site": "Mn", "mean": 1.49, "tensor": [[1.67, 0, 0], [0, 1.23, 0], [0, 0, 1.58]]}, {"site": "Se1", "mean": -2.13, "tensor": [[-2.67, 0, 0], [0, -1.97, 0], [0, 0, -1.75]]}, {"site": "Se2", "mean": -2.08, "tensor": [[-2.02, 0, 0], [0, -1.93, 0.06], [0, 0.07, -2.29]]}], "infrared_active_frequencies_cm-1": [40, 99, 105, 110, 111, 112, 126, 158, 177, 184, 186, 202, 209, 233, 251, 257], "permittivity_that_each_adds": [1.06, 0.58, 0.08, 0.5, 0.04, 0.05, 1.12, 0.04, 0.1, 0.23, 0.97, 0.73, 0.19, 0.15, 0.0, 0.08], "other_optical_frequencies_cm-1": [48, 59, 62, 77, 96, 106, 111, 122, 125, 125, 149, 150, 165, 185, 207, 235, 249], "highest_polar_longitudinal_frequency_cm-1": 269}, "ground_state": {"method": "r²SCAN+rVV10", "program": "dft", "energy_above_hull_meV_per_atom": 58, "magnetic_order": "antiferromagnetic"}, "notes_on_the_results": {"notes": ["Those differ slightly, which adds to the error of any difference between the runs, and can by itself fail a check.", "Perturbation theory here doesn't take r²SCAN with spin, so the electronic permittivity is HSE06's, on the same structure. The field's k-mesh was a little too coarse. So HSE06's response is corrected by half of the change that PBEsol+U shows from that mesh to a converged one, since HSE06's electronic permittivity changed by about that share in our tests. Uncorrected, the mean electronic permittivity is 5.15.", "Of the 5.91 that the ions add to the mean permittivity, 1.12 comes from the vibration at 126 cm⁻¹ (kinetic energy 72% Sr and 26% Se), 1.06 from that at 40 cm⁻¹ (43% Se, 38% Sr and 13% Ca) and 0.97 from that at 186 cm⁻¹ (77% Ca and 22% Se). The polar vibrations' mean frequency, weighted by what each adds and taken over inverse squares, is 80 cm⁻¹.", "The lowest optical vibration's kinetic energy is 43% Se, 38% Sr and 13% Ca, and the highest one's 49% Mn, 27% Se and 22% Ca.", "The structure's symmetry forbids piezoelectricity.", "For comparison, the crystal was relaxed again and calculated wholly in PBEsol, with a U of 3.9 eV on Mn, without dispersion forces. Its volume there is 0.6% smaller. Its gap on the k-mesh is then 2.12 eV. That gives a mean electronic permittivity of 6.03 and a static one of 12.6, with the lowest vibration at 35 cm⁻¹. That relaxation, and any run in PBEsol with phonons or Berry phases, count in this record's times, but not in its values."]}, "run_times": {"this_property": ["r²SCAN+rVV10 finite-difference Γ-point phonons with their ground state (24 atoms, 24 k-points, spin-polarised): 21 min on 16 vCPUs (Intel Xeon).", "r²SCAN+rVV10 single point with Berry-phase polarisation, 22 runs (24 atoms, 48 k-points, spin-polarised): 25 s to 2.1 min each on 16 vCPUs, summing to 28 min.", "HSE06 single point (24 atoms, 8 k-points, spin-polarised): 62 s on 16 vCPUs (Intel Xeon).", "HSE06 DFPT permittivity and Born charges with their ground state (24 atoms, 8 k-points, spin-polarised): 42 min on 32 vCPUs (Intel Xeon).", "PBEsol+U single point (24 atoms, 20 k-points, spin-polarised): 36 s on 4 vCPUs (AMD EPYC).", "PBEsol+U single point, 2 runs (24 atoms, 72 k-points, spin-polarised): 23 to 26 s each on 16 vCPUs.", "PBEsol+U single point with band energies, 4 runs (24 atoms, 72 k-points, spin-polarised): from 40 s (bands at 30 k-points) to 95 s (bands at 69 k-points) on 16 vCPUs, summing to 4.2 min.", "PBEsol+U DFPT permittivity and Born charges with their ground state (24 atoms, 8 k-points, spin-polarised): 5.1 min on 16 vCPUs (Intel Xeon).", "PBEsol+U DFPT permittivity and Born charges with their ground state (24 atoms, 24 k-points, further k-points of its own for the field's response, spin-polarised): 3.5 min on 16 vCPUs (Intel Xeon).", "PBEsol+U relaxation (24 atoms, 20 k-points, spin-polarised, 6 steps): 29 s on 16 vCPUs (AMD EPYC).", "PBEsol+U DFPT Γ-point phonons, permittivity and Born charges with their ground state (24 atoms, 24 k-points, further k-points of its own for the field's response, spin-polarised): 8.0 min on 16 vCPUs (Intel Xeon).", "Together these used 42 vCPU-hours."]}}